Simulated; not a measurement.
{"formula": "LaZr2Cu", "space_group": "P4mm", "property": "orbital make-up of the electronic states", "method": {"name": "r²SCAN, with Löwdin's projections of the states", "program": "our DFT code", "known_error": "In our tests on 61 crystals, our DFT code and VASP agreed within 0.05 eV on a centre and 1 point on a share nine times in ten, but another choice of orbitals often changes a share by 10 to 60% of itself, and typically moves a centre by 0.1 eV, or by 0.3 for an early metal's d and 0.7 for a metal's p."}, "notes": ["Our DFT code projects the states on free atoms' orbitals, made orthogonal by Löwdin's method, and our own script averages over energy, so counts and shares are approximate.", "A shell's centre is the mean energy of the middle 80% of its filled states, over all its element's atoms, and its marks are the means around their 10% and 90% points. Its count includes its share of the bonds, so a formally empty shell has one too.", "Energies are from the Fermi level, and states are counted down to −12 eV, or −17 for La 5d and Zr 4d. A shell may have gaps between its marks, so its centre is a mean and needn't be a level. Weight in a distant band can pull a mark far out, and the centre too.", "Densities of states are of both spins, and are converged to about 5%, except beside narrow peaks and in dips. Those at the Fermi level are averaged over about 0.1 eV, so beside a steep edge they take in its tail.", "The rest of the states lies in shells that aren't named, such as most elements' outer s, or in no orbital, as between the atoms. Most metals' empty p shells aren't projected on, so their neighbours' counts and shares take in part of that weight.", "The d shell of La is wide enough to take in part of the neighbours' states, so its weight in the filled states and at the Fermi level can be too high.", "The f shell of La is empty in the free atom, so its count is mixed in from other states, and its weight in the filled states and at the Fermi level depends much on the projection."], "values": {"filled_shells": {"La 5d": {"electrons_per_atom": 2.5, "centre_eV": -1.41, "lower_mark_eV": -3.8, "upper_mark_eV": -0.3}, "La 4f": {"electrons_per_atom": 0.2, "centre_eV": -1.02, "lower_mark_eV": -3.2, "upper_mark_eV": -0.1}, "Zr 4d": {"electrons_per_atom": 3.1, "centre_eV": -1.5, "lower_mark_eV": -3.5, "upper_mark_eV": -0.5}, "Cu 3d": {"electrons_per_atom": 9.6, "centre_eV": -3.41, "lower_mark_eV": -3.8, "upper_mark_eV": -2.7}}, "states_at_the_fermi_level_per_eV_per_atom": 0.7, "mean_states_per_eV_per_atom_in_ranges_from_the_fermi_level": {"−1.5 to 0 eV": 1.05, "−0.3 to 0 eV": 0.65, "0 to 0.3 eV": 0.93, "0 to 1.5 eV": 1.29}, "shares_at_the_fermi_level_percent": {"Zr 4d": 41, "La 5d": 36, "La 4f": 5, "Cu 3d": 2, "the rest": 16}, "states_at_the_fermi_level_per_eV_per_atom_of_its_element": {"La 5d": 1.0, "La 4f": 0.14, "Zr 4d": 0.58, "Cu 3d": 0.062}}, "structure": {"cell": {"a": 3.319, "c": 8.561}, "sites": [["La", "1a", 0, 0, 0], ["Zr", "1a", 0, 0, 0.428], ["Zr", "1b", 0.5, 0.5, 0.6677], ["Cu", "1b", 0.5, 0.5, 0.2567]], "relaxed_in": "r²SCAN", "starting_structure": "a calculated one from the Alexandria database"}, "ground_state": {"method": "r²SCAN", "program": "our DFT code", "energy_above_hull_meV_per_atom": 80, "magnetic_order": "none"}, "notes_on_the_results": {"notes": ["Within 1.5 eV of the Fermi level the density of states, per eV and atom and averaged over about 0.1 eV, is highest (1.96) at the upper end of that range. Within 1.5 eV of the Fermi level it is lowest (0.64) at −0.15 eV."]}, "run_times": {"this_property": ["Our DFT code, r²SCAN single point with density of states (4 atoms, 484 k-points, 3,200-point k-mesh for the density of states): 60 s on 4 vCPUs (Intel Xeon)."]}}